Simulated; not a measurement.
{"material": "BiOI on HfS₂", "family": "stacked monolayers of unlike semiconductors", "design": {"first": "HfS2", "second": "BiOI"}, "what": "The band offsets of one monolayer on another. The barrier for an electron is the second sheet's conduction edge less the first's, and for a hole the first's valence edge less the second's. Where a sheet's two faces are of different elements, the one named last faces the other sheet. A polar sheet's free structure may be given either way up. No sheet's stability was tested. Structures are Cartesian, in Å.", "method": "Each free sheet is relaxed in r²SCAN+rVV10 within its structure type, after a rough relaxation in PBEsol. Its band edges against the vacuum are HSE06's, with r²SCAN's shift by spin–orbit coupling. A slightly strained common cell, relaxed in r²SCAN+rVV10, adds the dipole that joining makes. It stands for a twisted or incommensurate stack, on which the spacing and binding depend. The sheets' mixing of states and screening of each other are left out, as are excitons, and an alloy is one ordered cell. All is in VASP, without spin polarisation.", "check_against_measurements": {"summary": "No barrier for electrons was scored against a measurement in this family. Five between dichalcogenides of Mo, W or Pt were missed by 0.07 eV on average (Baranowski 2017, Li 2021, Catanzaro 2023, Zhao 2024, Zhang 2025). The one that was found for another sheet, from MoS₂ into BN, is converted from two measurements for holes that disagree (Xing 2020, Huberich 2026), and the calculation is 1.3 eV under their mean. The barrier for holes failed its check, mostly through doubtful measurements that it missed by up to 2.8 eV, as from WSe₂ into SnS₂ (Zribi 2019). It was 0.4 to 0.5 eV too small into BN from three dichalcogenides (Ulstrup 2019, Sushko 2020, Magorrian 2022), and 0.4 too large from MoSe₂ into PbI₂ (Xiao 2020). From WS₂ into GaS it is 0.97 eV, against 0.58 for stoichiometric GaS and 0.92 for a sulphur-poor film (Lu 2021). The least change below is a guess from those misses. No binding energy was checked.", "properties": {"barrier for electrons": {"bar": "unchecked", "least_change_taken_as_resolved": "0.6 eV"}}, "failed": {"barrier for holes": "an error in a change of 1.12 eV, against a bar of 0.35 and 1.07 for predicting no change, mostly through three doubtful measurements among nine"}}, "caution": "Some of these results are doubtful; see the notes after them.", "first": {"name": "HfS2", "formula": "HfS2", "structure_type": "octahedra, like CdI₂", "edges_against_the_facing_vacuum_eV": {"r2SCAN": {"valence": -6.692, "conduction": -5.065}, "HSE06": {"valence": -6.999, "conduction": -4.911}, "HSE06_with_spin_orbit_shift": {"valence": -6.925, "conduction": -4.918}}, "edges_in_this_cell's_zone": ["Γ", "M"], "gap_eV": 2.007, "least_direct_gap_eV": 2.883, "vacuum_rise_from_far_to_facing_side_eV": 0.0, "before_relaxing": {"symbols": ["S", "Hf", "S"], "cell": [[3.6465, 0.0, 0.0], [-1.82325, 3.157962, 0.0], [0.0, 0.0, 16.877623]], "positions": [[-0.0, 2.105308, 7.0], [0.0, 0.0, 8.438812], [1.82325, 1.052654, 9.877623]]}, "relaxed": {"symbols": ["S", "Hf", "S"], "cell": [[3.628752, 0.0, 0.0], [-1.814376, 3.142591, 0.0], [0.0, 0.0, 16.875097]], "positions": [[-0.0, 2.095061, 7.0], [-0.0, 0.0, 8.437548], [1.814376, 1.04753, 9.875097]]}}, "second": {"name": "BiOI", "formula": "BiOI", "structure_type": "square, like PbFCl", "edges_against_the_facing_vacuum_eV": {"r2SCAN": {"valence": -6.579, "conduction": -4.633}, "HSE06": {"valence": -6.897, "conduction": -4.55}, "HSE06_with_spin_orbit_shift": {"valence": -6.764, "conduction": -4.75}}, "edges_in_this_cell's_zone": ["0.72 Å⁻¹ from Γ", "Γ"], "gap_eV": 2.015, "least_direct_gap_eV": 2.223, "vacuum_rise_from_far_to_facing_side_eV": 0.0, "before_relaxing": {"symbols": ["I", "Bi", "O", "O", "Bi", "I"], "cell": [[3.876, 0.0, 0.0], [0.0, 3.876, 0.0], [0.0, 0.0, 19.9368]], "positions": [[0.0, 1.938, 7.0], [1.938, 0.0, 8.76], [0.0, 0.0, 9.9684], [1.938, 1.938, 9.9684], [0.0, 1.938, 11.1768], [1.938, 0.0, 12.9368]]}, "relaxed": {"symbols": ["I", "Bi", "O", "O", "Bi", "I"], "cell": [[3.985618, 0.0, 0.0], [0.0, 3.985618, 0.0], [0.0, 0.0, 20.15676]], "positions": [[0.0, 1.992809, 7.0], [1.992809, 0.0, 8.855105], [0.0, 0.0, 10.07838], [1.992809, 1.992809, 10.07838], [0.0, 1.992809, 11.301655], [1.992809, 0.0, 13.15676]]}}, "alignment": "type II, with electrons in HfS₂ and holes in BiOI, 1.93 eV apart", "barriers_from_first_into_second_eV": {"electron": 0.082, "hole": -0.074}, "stack": {"principal_strains": [[-0.0027, -0.0184], [0.0194, 0.0027]], "spacing_A": 3.547, "rigid_binding_meV_per_A2": 12.43, "rise_of_second_sheet_by_the_dipole_eV": -0.086, "before_relaxing": {"symbols": ["S", "Hf", "S", "S", "Hf", "S", "S", "Hf", "S", "S", "Hf", "S", "S", "Hf", "S", "S", "Hf", "S", "S", "Hf", "S", "S", "Hf", "S", "S", "Hf", "S", "S", "Hf", "S", "S", "Hf", "S", "S", "Hf", "S", "S", "Hf", "S", "S", "Hf", "S", "S", "Hf", "S", "S", "Hf", "S", "I", "Bi", "O", "O", "Bi", "I", "I", "Bi", "O", "O", "Bi", "I", "I", "Bi", "O", "O", "Bi", "I", "I", "Bi", "O", "O", "Bi", "I", "I", "Bi", "O", "O", "Bi", "I", "I", "Bi", "O", "O", "Bi", "I", "I", "Bi", "O", "O", "Bi", "I", "I", "Bi", "O", "O", "Bi", "I", "I", "Bi", "O", "O", "Bi", "I", "I", "Bi", "O", "O", "Bi", "I", "I", "Bi", "O", "O", "Bi", "I"], "cell": [[12.845883, 0.0, 0.0], [3.905019, 13.904928, 0.0], [0.0, 0.0, 26.568857]], "positions": [[13.796376, 11.008068, 7.0], [13.295367, 13.03587, 8.437548], [11.818104, 11.58744, 9.875097], [10.340841, 10.13901, 7.0], [9.839833, 12.166812, 8.437548], [8.36257, 10.718382, 9.875097], [12.820121, 7.531836, 7.0], [12.319113, 9.559638, 8.437548], [10.84185, 8.111208, 9.875097], [6.885307, 9.269952, 7.0], [6.384298, 11.297754, 8.437548], [4.907035, 9.849324, 9.875097], [9.364587, 6.662778, 7.0], [8.863578, 8.69058, 8.437548], [7.386315, 7.24215, 9.875097], [11.843867, 4.055604, 7.0], [11.342858, 6.083406, 8.437548], [9.865595, 4.634976, 9.875097], [3.429772, 8.400894, 7.0], [2.928764, 10.428696, 8.437548], [14.297384, 8.980266, 9.875097], [5.909052, 5.79372, 7.0], [5.408044, 7.821522, 8.437548], [3.930781, 6.373092, 9.875097], [8.388332, 3.186546, 7.0], [7.887324, 5.214348, 8.437548], [6.410061, 3.765918, 9.875097], [10.867612, 0.579372, 7.0], [10.366604, 2.607174, 8.437548], [8.88934, 1.158744, 9.875097], [2.453518, 4.924662, 7.0], [1.952509, 6.952464, 8.437548], [13.32113, 5.504034, 9.875097], [4.932798, 2.317488, 7.0], [4.431789, 4.34529, 8.437548], [2.954526, 2.89686, 9.875097], [11.317096, 13.615242, 7.0], [6.911069, 1.738116, 8.437548], [5.433806, 0.289686, 9.875097], [1.477263, 1.44843, 7.0], [0.976255, 3.476232, 8.437548], [12.344875, 2.027802, 9.875097], [7.861562, 12.746184, 7.0], [3.455535, 0.869058, 8.437548], [5.88329, 13.325556, 9.875097], [4.406027, 11.877126, 7.0], [0.0, 0.0, 8.437548], [15.273639, 12.456498, 9.875097], [13.837783, 10.914717, 19.568857], [11.273265, 12.178801, 17.713752], [13.202478, 12.810843, 16.490477], [11.90857, 10.282675, 16.490477], [13.837783, 10.914717, 15.267202], [11.273265, 12.178801, 13.412097], [2.262509, 7.122464, 19.568857], [12.543875, 8.386548, 17.713752], [14.473088, 9.01859, 16.490477], [13.17918, 6.490422, 16.490477], [2.262509, 7.122464, 15.267202], [12.543875, 8.386548, 13.412097], [9.979358, 9.650633, 19.568857], [7.414841, 10.914717, 17.713752], [9.344053, 11.546759, 16.490477], [8.050146, 9.01859, 16.490477], [9.979358, 9.650633, 15.267202], [7.414841, 10.914717, 13.412097], [11.249968, 5.85838, 19.568857], [8.685451, 7.122464, 17.713752], [10.614663, 7.754506, 16.490477], [9.320756, 5.226337, 16.490477], [11.249968, 5.85838, 15.267202], [8.685451, 7.122464, 13.412097], [12.520578, 2.066127, 19.568857], [9.956061, 3.330211, 17.713752], [11.885273, 3.962253, 16.490477], [10.591366, 1.434084, 16.490477], [12.520578, 2.066127, 15.267202], [9.956061, 3.330211, 13.412097], [6.120934, 8.386548, 19.568857], [3.556416, 9.650633, 17.713752], [5.485629, 10.282675, 16.490477], [4.191722, 7.754506, 16.490477], [6.120934, 8.386548, 15.267202], [3.556416, 9.650633, 13.412097], [7.391544, 4.594295, 19.568857], [4.827027, 5.85838, 17.713752], [6.756239, 6.490422, 16.490477], [5.462332, 3.962253, 16.490477], [7.391544, 4.594295, 15.267202], [4.827027, 5.85838, 13.412097], [8.662154, 0.802042, 19.568857], [6.097637, 2.066127, 17.713752], [8.026849, 2.698169, 16.490477], [6.732942, 0.17, 16.490477], [8.662154, 0.802042, 15.267202], [6.097637, 2.066127, 13.412097], [3.533119, 3.330211, 19.568857], [13.814486, 4.594295, 17.713752], [2.897814, 5.226337, 16.490477], [1.603907, 2.698169, 16.490477], [3.533119, 3.330211, 15.267202], [13.814486, 4.594295, 13.412097], [8.708748, 13.442886, 19.568857], [2.239212, 0.802042, 17.713752], [4.168424, 1.434084, 16.490477], [6.779536, 12.810843, 16.490477], [8.708748, 13.442886, 15.267202], [2.239212, 0.802042, 13.412097], [4.850324, 12.178801, 19.568857], [15.13169, 13.442886, 17.713752], [0.31, 0.17, 16.490477], [15.766995, 11.546759, 16.490477], [4.850324, 12.178801, 15.267202], [15.13169, 13.442886, 13.412097]]}, "relaxed": {"symbols": ["S", "Hf", "S", "S", "Hf", "S", "S", "Hf", "S", "S", "Hf", "S", "S", "Hf", "S", "S", "Hf", "S", "S", "Hf", "S", "S", "Hf", "S", "S", "Hf", "S", "S", "Hf", "S", "S", "Hf", "S", "S", "Hf", "S", "S", "Hf", "S", "S", "Hf", "S", "S", "Hf", "S", "S", "Hf", "S", "I", "Bi", "O", "O", "Bi", "I", "I", "Bi", "O", "O", "Bi", "I", "I", "Bi", "O", "O", "Bi", "I", "I", "Bi", "O", "O", "Bi", "I", "I", "Bi", "O", "O", "Bi", "I", "I", "Bi", "O", "O", "Bi", "I", "I", "Bi", "O", "O", "Bi", "I", "I", "Bi", "O", "O", "Bi", "I", "I", "Bi", "O", "O", "Bi", "I", "I", "Bi", "O", "O", "Bi", "I", "I", "Bi", "O", "O", "Bi", "I"], "cell": [[12.845883, 0.0, 0.0], [3.905019, 13.904928, 0.0], [0.0, 0.0, 26.573567]], "positions": [[13.792448, 11.01315, 7.001191], [13.295573, 13.035673, 8.457214], [11.827857, 11.575662, 9.900927], [10.338279, 10.146391, 7.000931], [9.840126, 12.16638, 8.455251], [8.373517, 10.709382, 9.90361], [12.814194, 7.539327, 7.0], [12.319613, 9.557077, 8.454688], [10.842505, 8.105678, 9.916331], [6.880193, 9.275441, 7.000518], [6.384241, 11.2962, 8.454066], [4.91602, 9.842993, 9.91147], [9.360366, 6.672535, 7.001379], [8.863964, 8.689682, 8.455768], [7.384054, 7.235577, 9.910985], [11.838571, 4.058897, 7.006342], [11.340939, 6.086138, 8.456568], [9.868685, 4.634094, 9.911386], [3.425777, 8.410998, 7.000371], [15.775229, 10.426334, 8.455235], [14.302528, 8.972907, 9.916787], [5.903204, 5.798394, 7.002925], [5.406926, 7.822358, 8.455159], [3.92943, 6.370101, 9.907567], [8.385349, 3.193603, 7.008081], [7.886564, 5.216397, 8.459444], [6.414465, 3.761506, 9.918045], [10.863165, 0.587769, 7.005543], [10.367102, 2.606823, 8.463454], [8.893688, 1.150484, 9.926129], [2.45008, 4.931088, 7.004665], [14.796863, 6.955235, 8.456087], [13.321197, 5.502473, 9.905293], [4.927812, 2.322254, 7.007531], [4.431745, 4.345899, 8.460726], [2.959235, 2.891762, 9.924645], [11.31487, 13.627566, 7.004486], [6.911765, 1.737731, 8.46478], [5.436883, 0.277546, 9.921696], [1.474655, 1.458349, 7.007653], [0.977149, 3.476288, 8.462767], [12.348879, 2.018196, 9.92637], [7.857473, 12.754973, 7.002996], [3.455894, 0.868529, 8.46338], [5.886819, 13.311793, 9.913895], [4.404104, 11.886898, 7.002233], [0.000587, -0.000481, 8.461424], [15.279184, 12.442596, 9.905394], [13.837946, 10.914604, 19.572961], [11.273981, 12.179486, 17.725593], [13.203663, 12.810427, 16.524424], [11.908315, 10.282251, 16.505536], [13.839559, 10.913605, 15.306467], [11.264447, 12.187085, 13.469772], [2.262042, 7.122623, 19.572741], [12.543642, 8.38572, 17.726949], [14.472221, 9.018496, 16.525012], [13.180116, 6.490937, 16.505877], [2.261199, 7.122895, 15.306537], [12.54626, 8.384368, 13.452554], [9.979607, 9.650311, 19.572845], [7.415055, 10.915861, 17.725869], [9.343641, 11.545615, 16.525772], [8.050237, 9.017873, 16.504796], [9.979791, 9.649353, 15.307223], [7.402275, 10.917168, 13.465475], [11.249943, 5.859, 19.572931], [8.685382, 7.121275, 17.726135], [10.615204, 7.754648, 16.524297], [9.322449, 5.226644, 16.505989], [11.247856, 5.85851, 15.305421], [8.696864, 7.120389, 13.456902], [12.520672, 2.065951, 19.573567], [9.95546, 3.330041, 17.726066], [11.884674, 3.962315, 16.525763], [10.590761, 1.43475, 16.508005], [12.519541, 2.066364, 15.304983], [9.956425, 3.322007, 13.459445], [6.12114, 8.386572, 19.572649], [3.556235, 9.651191, 17.726887], [5.484766, 10.2828, 16.524444], [4.191756, 7.755043, 16.504894], [6.120345, 8.386812, 15.307311], [3.547671, 9.649203, 13.456521], [7.391507, 4.59511, 19.573061], [4.827168, 5.856978, 17.72567], [6.758054, 6.490847, 16.525141], [5.464209, 3.962179, 16.507489], [7.388757, 4.593444, 15.304854], [4.839454, 5.853194, 13.463924], [8.662056, 0.801412, 19.573098], [6.097149, 2.066661, 17.726677], [8.026374, 2.698943, 16.526054], [6.731063, 0.170334, 16.507657], [8.663711, 0.804127, 15.305468], [6.096592, 2.065004, 13.454859], [3.533201, 3.330237, 19.573381], [13.814592, 4.593589, 17.725693], [2.898914, 5.226152, 16.525036], [1.604635, 2.698609, 16.507544], [3.530447, 3.328365, 15.304583], [13.82074, 4.585072, 13.464872], [8.708257, 13.442302, 19.573096], [2.238872, 0.802588, 17.725887], [4.168349, 1.43461, 16.525368], [6.778188, 12.810983, 16.505587], [8.711916, 13.444843, 15.305522], [2.239366, 0.80936, 13.456897], [4.849879, 12.178181, 19.573181], [15.13198, 13.443288, 17.725745], [0.310409, 0.170238, 16.525565], [15.766007, 11.544939, 16.506069], [4.853117, 12.179102, 15.305766], [15.12919, 13.45397, 13.465035]]}}, "notes_on_the_results": {"warnings": ["One barrier is too near zero for this method to settle the type of alignment."]}, "run_times": ["r²SCAN+rVV10 relaxation of a free sheet in VASP, on 9×9 k-points (3 atoms): 265 s on 16 vCPUs (Intel Xeon).", "r²SCAN and HSE06 bands of a free sheet in VASP, on 18×18 k-points (3 atoms): 206 s on 16 vCPUs (Intel Xeon).", "r²SCAN bands of a free sheet with spin–orbit coupling in VASP, on 36×36 k-points (3 atoms): 525 s on 16 vCPUs (AMD EPYC).", "r²SCAN+rVV10 relaxation of a free sheet in VASP, on 8×8 k-points (6 atoms): 801 s on 16 vCPUs (AMD EPYC).", "r²SCAN and HSE06 bands of a free sheet in VASP, on 12×12 k-points (6 atoms): 904 s on 16 vCPUs (AMD EPYC).", "r²SCAN bands of a free sheet with spin–orbit coupling in VASP, on 24×24 k-points (6 atoms): 662 s on 16 vCPUs (AMD EPYC).", "r²SCAN+rVV10 search for the stack's spacing in VASP, on 2×2 k-points (114 atoms): 2,012 s on 60 vCPUs (AMD EPYC).", "r²SCAN+rVV10 relaxation of the stack in VASP, on 2×2 k-points (114 atoms): 6,693 s on 60 vCPUs (AMD EPYC).", "r²SCAN+rVV10 energy and dipole of the stack in VASP, on 2×2 k-points (114 atoms): 4,486 s on 60 vCPUs (AMD EPYC).", "r²SCAN+rVV10 energy and dipole of the stack's lower sheet in VASP, on 2×2 k-points (48 atoms): 1,096 s on 60 vCPUs (AMD EPYC).", "r²SCAN+rVV10 energy and dipole of the stack's upper sheet in VASP, on 2×2 k-points (66 atoms): 1,420 s on 60 vCPUs (AMD EPYC)."]}